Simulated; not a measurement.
{"formula": "Ti4Zn3Ga", "space_group": "Pmmm", "property": "plasma frequency and Fermi velocity", "method": {"name": "r²SCAN", "program": "The DFT code and BoltzTraP2 26.3.1", "known_error": "In our tests on 28 metals, its plasma frequencies missed the measured ones by 13% in the median and were mostly too high, most of all in the magnets Fe and FeSn, at 1.7 and 2.6 times the measured."}, "notes": ["BoltzTraP2 interpolated the bands from 978 irreducible k-points. The sums over the Fermi surface are at 300 K, without spin–orbit coupling. The plasma frequency is Drude's, unscreened. All electrons are taken to have one mean free path λ, which isn't calculated. Correlations that make electrons heavier are left out.", "These are the figures of the magnetic order that is given, and can change much with that order.", "The remaining notes are on the crystal's structure and ground state.", "r²SCAN can give a metal moments that are too large, or that the real one lacks, and can choose the wrong order."], "structure": {"cell": {"a": 3.901, "b": 3.979, "c": 7.958}, "sites": [["Ti", "1a", 0, 0, 0], ["Ti", "1c", 0, 0, 0.5], ["Ti", "2r", 0, 0.5, 0.2497], ["Zn", "1f", 0.5, 0.5, 0], ["Zn", "2s", 0.5, 0, 0.2473], ["Ga", "1h", 0.5, 0.5, 0.5]], "relaxed_in": "r²SCAN", "starting_structure": "a calculated one from the Alexandria database"}, "values": {"plasma_frequency_eV": 4.01, "rms_fermi_velocity_1e5_m_per_s": 4.6, "resistivity_times_mean_free_path_1e-16_ohm_m2": 14.7, "lowest_plasma_frequency_eV": 2.94, "highest_plasma_frequency_eV": 4.67, "resistivity_times_mean_free_path_along_best_axis_1e-16_ohm_m2": 11.0, "resistivity_times_mean_free_path_along_worst_axis_1e-16_ohm_m2": 22.6}, "ground_state": {"method": "r²SCAN", "program": "dft", "energy_above_hull_meV_per_atom": 8, "magnetic_order": "antiferromagnetic"}, "notes_on_the_results": {"notes": ["The plasma frequency is 4.67 eV along b, 4.22 along c and 2.94 along a, with a root mean square of 4.01. On their own k-mesh, these sums have 0.45 states per eV and atom at the Fermi level.", "The resistivity times λ is 11.0 × 10⁻¹⁶ Ω m² along b, 14.4 along c and 22.6 along a, with a harmonic mean of 14.7."]}, "run_times": {"this_property": ["r²SCAN single point with band energies, 8 runs (16 atoms, 400 k-points, spin-polarised): from 31 s (bands at 63 k-points) to 70 s (bands at 489 k-points) on 16 vCPUs (AMD EPYC), summing to 7.3 min.", "BoltzTraP2, band interpolation and Boltzmann transport, 4 runs (16 atoms, 24 bands): from 4 s (63 irreducible k-points) to 10 s (978 irreducible k-points) on 4 vCPUs (AMD EPYC), summing to 23 s.", "Together these used 2.0 vCPU-hours."]}}